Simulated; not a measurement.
{"formula": "LiEuLuSe3", "space_group": "C2/m", "property": "band gap", "method": {"name": "HSE06, without phonons or spin–orbit coupling", "program": "our DFT code", "known_error": "In our tests on three rock-salt chalcogenides of divalent europium, HSE06's gap was 1 to 1.5 eV narrower than the measured one, and we have no test on its other compounds."}, "notes": ["Whether the gap is direct is judged in the zone of the magnetic cell, which is twice as large as the crystal's primitive cell and folds its bands.", "With divalent europium this gap depends on the code: VASP's is usually about 0.3 eV narrower than our DFT code's.", "HSE06 with spin–orbit coupling isn't set up here for magnets.", "The remaining notes are on the crystal's structure and ground state.", "r²SCAN can make the volume of a compound of divalent Eu 5% too small.", "r²SCAN can choose the wrong magnetic order in a metal."], "caution": "The crystal's structure or ground state is in some doubt; see the notes after the results.", "values": {"band_gap_eV": 1.18, "gap_type": "direct", "least_direct_gap_eV": 1.18, "band_gap_with_spin_orbit_eV": null}, "structure": {"cell": {"a": 17.404, "b": 4.036, "c": 8.51, "beta": 104.11}, "sites": [["Li", "4i", 0.0052, 0, 0.7001], ["Eu", "4i", 0.3651, 0, 0.9337], ["Lu", "4i", 0.334, 0, 0.4132], ["Se", "2a", 0, 0, 0], ["Se", "2d", 0, 0.5, 0.5], ["Se", "4i", 0.1682, 0, 0.3572], ["Se", "4i", 0.176, 0, 0.8165]], "relaxed_in": "r²SCAN", "starting_structure": "a calculated one from the Open Quantum Materials Database"}, "ground_state": {"method": "r²SCAN", "program": "our DFT code", "energy_above_hull_meV_per_atom": 23, "band_gap_eV": 0.0, "magnetic_order": "antiferromagnetic", "kind_of_order_is_decided_in_this_method": false}, "notes_on_the_results": {"notes": ["The structure was relaxed as a metal's, since r²SCAN leaves it no gap.", "The remaining notes are on the crystal's structure and ground state.", "The magnetic order is undecided, since the lowest states are too close to rank with confidence.", "r²SCAN puts europium's filled 4f states too high, which often closes a gap. In that functional the crystal's electrons nearly fill whole bands, so the real one may well be a semiconductor."]}, "run_times": {"this_property": ["Our DFT code, HSE06 single point with band energies (24 atoms, 30 k-points, bands at 11 k-points, spin-polarised): 1.8 min on 32 vCPUs (Intel Xeon)."]}}